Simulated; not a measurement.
{"formula": "Nd3Cu3Sb4", "space_group": "I-43d", "property": "band gap", "method": {"name": "HSE06, without phonons or spin–orbit coupling, but for the values that name the coupling", "program": "our DFT code", "known_error": "We have no test on a narrow gap among heavy atoms with 4f electrons in the core, and in our tests on 56 compounds of Tl, Pb or Bi, HSE06 without spin–orbit coupling missed the measured gap by 0.5 eV on average, and was usually too wide."}, "notes": ["HSE06's band edges were sought on its k-mesh, at points where the ground state's bands lie at or near their edges, and where its own levels pointed to a narrower gap. So a place that symmetry doesn't fix is usually taken from those bands, and is only rough.", "Real 4f levels can lie within the gap, and absorb light below it.", "Coordinates of k are in the reciprocal axes of the conventional cell.", "The remaining notes are on the crystal's structure and ground state.", "Nd is calculated as trivalent, with its 4f electrons held in the core, so their moment and levels are left out. Its PAW file is pslibrary's, regenerated with an added f projector that was set by agreement with VASP.", "The ground state's values with spin–orbit coupling are our DFT code's without it, plus the changes that VASP finds in r²SCAN, since our DFT code can't add it with our PAW files that hold 4f electrons in the core."], "caution": "The crystal's structure or ground state is in some doubt; see the notes after the results.", "structure": {"cell": {"a": 9.748}, "sites": [["Nd", "12a", 0.375, 0, 0.25], ["Cu", "12b", 0.875, 0, 0.25], ["Sb", "16c", 0.0784, 0.0784, 0.0784]], "relaxed_in": "r²SCAN", "starting_structure": "a calculated one from the Materials Project"}, "values": {"band_gap_eV": 0.47, "gap_type": "indirect", "valence_top_at": "near k = (0.24, 0.05, 0)", "conduction_bottom_at": "Γ", "least_direct_gap_eV": 0.55, "least_direct_gap_at": "Γ", "band_gap_with_spin_orbit_eV": 0.37, "least_direct_gap_with_spin_orbit_eV": 0.48}, "ground_state": {"method": "r²SCAN", "program": "our DFT code", "energy_above_hull_meV_per_atom": 0, "band_gap_eV": 0.33, "band_gap_with_spin_orbit_eV": 0.23, "magnetic_order_without_4f_moments": "none"}, "notes_on_the_results": {"notes": ["At their nearest, the two edges' k-points lie 0.16 Å⁻¹ apart.", "The gap with spin–orbit coupling is HSE06's, less the 0.10 eV that the coupling takes from the gap in VASP's r²SCAN on this structure. That is only an estimate, and may be too wide, since VASP's band edges weren't searched for. The least direct gap with it is estimated in the same way. The coupling can't be added in our DFT code, since our PAW files with 4f electrons in the core are only scalar-relativistic.", "The coupling changes the ground state's gap, and its direct gaps on average, by so little that the bands are taken not to be inverted by it.", "The remaining notes are on the crystal's structure and ground state.", "The ground state's band edges weren't searched for again with spin–orbit coupling, so its gap with that may be too wide."]}, "run_times": {"this_property": ["Our DFT code, HSE06 single point with band energies (20 atoms, 32 k-points, bands at 1 k-point): 2.4 min on 16 vCPUs (AMD EPYC)."]}}